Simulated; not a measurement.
{"formula": "Rb2PuSi3O9", "space_group": "P6_3/m", "property": "magnetic ground state among collinear orders", "method": {"name": "r²SCAN", "program": "dft", "known_error": "On compounds of Ce, Yb and the actinides in our tests, it told rightly whether a magnet has a net moment or is an antiferromagnet in 29 of 41, and gave moments to 30 of 43 that have no magnetic order."}, "notes": ["The moments are spins alone, and a site's is that within a sphere whose radius is about 0.4 of its atom's shortest bond.", "The values with spin–orbit coupling rest on a further run, with no atom moved and the spins started along c. All the others leave it out. A small change in an actinide's spin doesn't show that the coupling matters little.", "A partly filled 5f shell has several states in r²SCAN, and a calculation can end in one that is up to 0.1 eV per atom above the lowest, with another gap and another ranking of the magnetic orders.", "The moments on plutonium are the spins alone, without the orbital moment, which opposes the spin and is usually as large or larger. The real moments on plutonium, and their order, may be quite different, or they may vanish.", "r²SCAN puts the filled 5f levels of plutonium too high and the empty ones too low, so the real gap may be much wider than r²SCAN's, as it was by 1.5 to 2 eV in our tests of three dioxides."], "caution": "Some of these results are doubtful; see the notes after them.", "structure": {"cell": {"a": 7.176, "c": 10.635}, "sites": [["Rb", "4f", "1/3", "2/3", 0.0578], ["Pu", "2b", 0, 0, 0], ["Si", "6h", 0.3942, 0.1327, 0.25], ["O", "6h", 0.4919, 0.395, 0.25], ["O", "12i", 0.0286, 0.7627, 0.6218]], "relaxed_in": "r²SCAN", "starting_structure": "a guess, made by putting other elements into another crystal's structure, and relaxing or resizing it with learned potentials"}, "values": {"magnetic_order": "ferromagnetic", "kind_of_order_is_decided_in_this_method": false, "net_moment_μB_per_formula_unit": 4.0, "magnetisation_T": 0.2, "site_moments_μB": {"Pu": 3.56}, "with_spin_orbit": {"sizes_of_spin_moments_μB": {"Pu": 3.4}, "net_spin_moment_μB_per_formula_unit": 3.84}, "without_it_on_the_same_k_points": {"sizes_of_spin_moments_μB": {"Pu": 3.56}, "net_spin_moment_μB_per_formula_unit": 4.0}, "list_of_orders": [{"order": "spins opposed in none of the Pu–Pu pairs at 5.32 Å and 2/3 at 7.18 Å", "energy_meV_per_magnetic_atom": 0.0}, {"order": "parallel spins", "energy_meV_per_magnetic_atom": 0}, {"order": "spins opposed in all of the Pu–Pu pairs at 5.32 Å and 2/3 at 7.18 Å", "energy_meV_per_magnetic_atom": 0.0}, {"order": "spins opposed in half of the Pu–Pu pairs at 5.32 Å and 2/3 at 7.18 Å", "energy_meV_per_magnetic_atom": 0.1}]}, "ground_state": {"method": "r²SCAN", "program": "dft", "energy_above_hull_meV_per_atom": 0}, "notes_on_the_results": {"notes": ["By their coarse meshes of k-points, the list's energies can be several meV off.", "The lowest orders that were compared lie within 1 meV per magnetic atom of each other, so in this method the crystal would order only below about 10 K, if at all, unless other pairs of spins couple more strongly.", "The magnetic order is undecided, since the lowest states are too close to rank with confidence. One of them has opposed spins and no net moment, and the values are for another.", "This is the lowest state found from six collinear starts. The list's distances and energies, per Pu, are from rougher runs with fewer k-points, on the structure relaxed from parallel spins. With the full k-points, and relaxed only where that promised a gain, the best other state lies 0.1 meV per Pu higher. In the rougher runs, an opposed order at 0.0 meV per Pu has a gap in r²SCAN that is 0.16 eV wider than parallel spins'. The list leaves out further states, from +0.1 up."]}}